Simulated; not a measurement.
{"formula": "Cr4Al3", "space_group": "I4/mmm", "property": "plasma frequency and Fermi velocity", "method": {"name": "r²SCAN", "program": "The DFT code and BoltzTraP2 26.3.1", "known_error": "In our tests on 28 metals, its plasma frequencies missed the measured ones by 13% in the median and were mostly too high, most of all in the magnets Fe and FeSn, at 1.7 and 2.6 times the measured."}, "notes": ["BoltzTraP2 interpolated the bands from 288 irreducible k-points. The sums over the Fermi surface are at 300 K, without spin–orbit coupling. The plasma frequency is Drude's, unscreened. All electrons are taken to have one mean free path λ, which isn't calculated. Correlations that make electrons heavier are left out.", "These are the figures of the magnetic order that is given, and can change much with that order.", "The remaining notes are on the crystal's structure and ground state.", "r²SCAN puts the magnetic metals Cr, Fe and Co too low in energy beside many of their compounds, so one that has been made can seem unstable, most of all where that element is among its competing phases.", "r²SCAN can give a metal moments that are too large, or that the real one lacks, and can choose the wrong order."], "structure": {"cell": {"a": 3.016, "c": 20.786}, "sites": [["Cr", "4e", 0, 0, 0.1386], ["Cr", "4e", 0, 0, 0.4257], ["Al", "2a", 0, 0, 0], ["Al", "4e", 0, 0, 0.2902]], "relaxed_in": "r²SCAN", "starting_structure": "a calculated one from the Alexandria database"}, "values": {"plasma_frequency_eV": 2.21, "rms_fermi_velocity_1e5_m_per_s": 2.99, "resistivity_times_mean_free_path_1e-16_ohm_m2": 32.0, "lowest_plasma_frequency_eV": 1.61, "highest_plasma_frequency_eV": 2.46, "resistivity_times_mean_free_path_along_best_axis_1e-16_ohm_m2": 24.6, "resistivity_times_mean_free_path_along_worst_axis_1e-16_ohm_m2": 80.5}, "ground_state": {"method": "r²SCAN", "program": "dft", "energy_above_hull_meV_per_atom": 84, "magnetic_order": "antiferromagnetic"}, "notes_on_the_results": {"notes": ["The plasma frequency is 2.46 eV in the ab plane and 1.61 along c, with a root mean square of 2.21.", "The resistivity times λ is 24.6 × 10⁻¹⁶ Ω m² in the ab plane and 80.5 along c, with a harmonic mean of 32.0."]}, "run_times": {"this_property": ["r²SCAN single point with band energies, 5 runs (14 atoms, 512 k-points, spin-polarised): from 11 s (bands at 63 k-points) to 31 s (bands at 320 k-points) on 16 vCPUs (AMD EPYC), summing to 2.0 min.", "BoltzTraP2, band interpolation and Boltzmann transport, 3 runs (14 atoms, 18 bands): from 3 s (63 irreducible k-points) to 4 s (288 irreducible k-points) on 4 vCPUs (AMD EPYC), summing to 10 s.", "Together these used 33 vCPU-minutes."]}}